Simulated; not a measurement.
{"formula": "SrPd2Sb", "space_group": "Pnma", "property": "Bader charges", "method": {"name": "r²SCAN, with Bader's analysis of the density", "program": "our DFT code", "known_error": "In our tests on over 100 crystals, our DFT code's and VASP's mean charges of an element differed by 0.01 e in the median, and by about 0.3 e at most, in perchlorates, where our DFT code's match a calculation with all the electrons."}, "notes": ["A Bader charge is not an oxidation state: in a salt it's usually smaller, and in an alloy it also counts how the atoms share the space.", "Our own script averages the atoms' charges, and gives any maximum of the density on a bond between two like atoms of a non-metal or metalloid to those atoms.", "Electrons between the atoms, as in an electride, count as an atom's unless the density has a maximum there.", "The values leave out spin–orbit coupling."], "caution": "The crystal's structure or ground state is in some doubt; see the notes after the results.", "values": {"mean_charges_e": {"Sr": 1.4, "Pd": -0.65, "Sb": -0.11}, "mean_basin_volumes_Å3": {"Sr": 19.0, "Pd": 23.1, "Sb": 24.9}}, "structure": {"cell": {"a": 7.846, "b": 7.137, "c": 6.443}, "sites": [["Sr", "4c", 0.0189, 0.25, 0.1588], ["Pd", "8d", 0.1681, 0.0532, 0.5758], ["Sb", "4c", 0.3669, 0.25, 0.838]], "relaxed_in": "r²SCAN", "starting_structure": "a calculated one from the Alexandria database"}, "ground_state": {"method": "r²SCAN", "program": "our DFT code", "energy_above_hull_meV_per_atom": 13, "magnetic_order": "none"}, "notes_on_the_results": {"notes": ["The remaining notes are on the crystal's structure and ground state.", "The crystal lies 13 meV per atom above another structure of this formula, one built by analogy with a form of SrPd₂Ge, in space group Pna2_1."]}, "run_times": {"this_property": ["Our DFT code, r²SCAN single point with Bader charges (16 atoms, 240 k-points): 23 s on 16 vCPUs (AMD EPYC)."]}}